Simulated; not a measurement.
{"material": "Ag₃In on 6H-SiC(0001)", "family": "contacts to silicon carbide", "design": {"semiconductor": "6H-SiC", "face": "(0001)", "contact": "Ag3In"}, "name": "Ag₃In on 6H-SiC(0001)", "semiconductor": "6H-SiC", "semiconductor_face": "(0001)", "contact": "Ag3In", "contact_structure": "relaxed from COD 1510013", "contact_space_group": "Pm-3m", "spin": "none, so any magnetic order is left out", "terminating_element": null, "segregated_element": null, "method": "Periodic cells of alternating semiconductor and contact, each with two interfaces and its own orientation of the contact, which takes the strain. The learned potential PET-MAD chose each cell's endings and arrangement. Our DFT code then relaxed all but the semiconductor's middle in r²SCAN (PAW, 480 eV). A barrier joins r²SCAN's Fermi level to the bulk's HSE06 band edges through the electrostatic potential in that middle, with spin–orbit coupling in the valence edge. It is the named face's, and the interface energy is the mean of that face's and the opposite one's. The interface energy is against the bulk semiconductor and the strained contact, whose strain energy is the learned potential's, at the chemical potentials given, which are in the middle of any range that is left free, and against the pure element for any added atoms. That with no reservoir has each cell at the potentials that favour it least, of those that the two crystals allow. A relaxation has settled once its forces are under 0.12 eV/Å and the next step promises under 0.03 eV, or once they are under 0.35 eV/Å and two steps have gained under 0.03 eV.", "check_against_measurements": {"summary": "This method failed its comparison with measurements on such contacts. Against 8 published barriers of cleanly laid or reacted contacts on bare 6H-SiC, it was 0.39 eV off (root mean square), and 0.18 eV too high on average. Seven more, on oxygen-covered 3C-SiC, were 0.71 eV too low. Over all 15, the difference between two contacts was 0.51 eV off, which is worse than the 0.41 eV of predicting none, and had the right sign in only 12 of 23 pairs that differ by 0.2 eV or more. Most compounds, and interface energies, are unchecked. The calculated gaps are 0.11 to 0.14 eV under the measured ones in Hara's thesis (Kyoto University). So these values are this method's, and aren't known to be a real contact's.", "properties": {}}, "notes": ["with one cell, the barrier is that of the arrangement found, and another search could give a different one", "on this polar face the barrier is rough, as the potential's slope in the semiconductor's middle is followed in a straight line to the face", "every interface is clean and at 0 K; the search lets the outer 3 to 4 Å of each crystal mix, which for a reactive metal can take up most or all of the contact, as that may be only 11 Å thick", "the search is short and can miss the lowest arrangement, and the barriers have no image lowering or band bending", "the k-mesh is shifted to leave out the zone's centre, so states at a band's very edge aren't sampled; a negative barrier means that the Fermi level lies in the band, and its size is rough", "VASP supplied the band edges' small steps from the k-mesh to the true extrema, and the spin–orbit shift", "the search could add or remove outer atoms, so the element that meets the contact needn't be the one that usually ends this face"], "electron_barrier_eV": 1.13, "hole_barrier_eV": 1.78, "hse06_band_gap_eV": 2.91, "interface_energy_J_per_m2": 1.79, "interface_energy_with_no_reservoir_J_per_m2": 1.84, "values_are": "means over the cells", "cells_without_a_result": 0, "barrier_standard_error_eV": 0.27, "barrier_standard_error_is": "from the 0.27 eV by which such a contact's cells usually scatter", "chemical_potentials_against_the_elements_eV": {"Si": -0.36, "C": -0.36, "Ag": -0.03, "In": -0.08}, "cells": [{"contact_face": "(111)", "contact_strains_percent": [4.0, 4.0], "area_angstrom2": 32.8, "formula": "C36Ag16In8Si36", "electron_barrier_eV": 1.13, "hole_barrier_eV": 1.78, "interface_energy_J_per_m2": 1.79, "rough_electron_barrier_at_the_opposite_face_eV": 2.77, "k_mesh": [6, 6, 1], "largest_force_eV_per_angstrom": 0.078, "relaxation_settled": true, "thickest_mixed_layer_angstrom": 0.0, "contact_atoms": 24, "contact_atoms_over_3.6_angstrom_from_the_semiconductors": 16, "structure_from_the_learned_potential": {"lattice_angstrom": [[6.153, 0.0, 0.0], [-3.077, 5.329, 0.0], [-1.581, -0.87, 37.238]], "species": ["In", "Ag", "Ag", "Ag", "Ag", "Ag", "Ag", "In", "C", "C", "C", "C", "Si", "Si", "Si", "Si", "C", "C", "C", "C", "Si", "Si", "Si", "Si", "C", "C", "C", "C", "Si", "Si", "Si", "Si", "C", "C", "C", "C", "Si", "Si", "Si", "Si", "C", "C", "C", "C", "Si", "Si", "Si", "Si", "C", "C", "C", "C", "Si", "Si", "Si", "Si", "C", "C", "C", "C", "Si", "Si", "Si", "Si", "C", "C", "C", "C", "Si", "Si", "Si", "Si", "C", "C", "C", "C", "Si", "Si", "Si", "Si", "In", "In", "Ag", "In", "Ag", "Ag", "Ag", "In", "Ag", "Ag", "Ag", "In", "Ag", "Ag", "Ag", "In"], "cartesian_positions_angstrom": [[-1.542, 4.439, -14.83], [3.076, 1.771, -14.829], [1.531, 4.446, -14.828], [-0.014, 1.769, -14.829], [3.044, 3.536, -12.555], [1.529, 0.914, -12.555], [0.011, 3.536, -12.555], [4.604, 0.884, -12.509], [3.074, 3.551, -10.35], [-0.001, 3.551, -10.351], [1.537, 0.888, -10.35], [4.613, 0.887, -10.322], [-1.54, 4.439, -9.825], [1.536, 4.422, -9.799], [0.012, 1.783, -9.799], [3.061, 1.783, -9.798], [1.537, 4.44, -7.862], [-1.54, 4.44, -7.868], [-0.002, 1.775, -7.862], [3.075, 1.776, -7.862], [-1.54, 2.667, -7.257], [0.0, -0.002, -7.256], [3.073, -0.002, -7.257], [1.537, 2.664, -7.253], [-0.001, -0.0, -5.34], [4.614, 2.664, -5.341], [3.075, -0.0, -5.341], [1.537, 2.664, -5.34], [1.537, 4.441, -4.734], [3.076, 1.776, -4.734], [-1.539, 4.44, -4.734], [-0.001, 1.776, -4.734], [1.538, 4.441, -2.831], [3.077, 1.776, -2.831], [-1.538, 4.441, -2.831], [0.0, 1.776, -2.831], [0.0, 3.553, -2.204], [1.538, 0.888, -2.204], [3.077, 3.553, -2.204], [4.615, 0.888, -2.204], [0.0, 3.553, -0.317], [1.538, 0.888, -0.317], [3.077, 3.553, -0.317], [4.615, 0.888, -0.317], [0.0, 0.0, 0.314], [4.615, 2.664, 0.314], [3.077, 0.0, 0.314], [1.538, 2.664, 0.314], [0.0, 0.0, 2.206], [4.615, 2.664, 2.206], [3.077, 0.0, 2.206], [1.538, 2.664, 2.206], [0.0, 3.553, 2.831], [1.538, 0.888, 2.831], [3.077, 3.553, 2.831], [4.615, 0.888, 2.831], [0.0, 3.553, 4.723], [1.538, 0.888, 4.722], [3.077, 3.553, 4.723], [4.615, 0.889, 4.723], [1.539, 4.441, 5.346], [3.076, 1.776, 5.346], [-1.538, 4.442, 5.346], [0.001, 1.776, 5.346], [1.538, 4.442, 7.239], [0.0, 1.778, 7.242], [-1.539, 4.444, 7.242], [3.075, 1.778, 7.242], [-1.539, 2.666, 7.859], [0.003, 5.329, 7.867], [3.072, 5.329, 7.868], [1.538, 2.67, 7.869], [-1.539, 2.666, 9.762], [0.008, 5.326, 9.767], [3.067, 5.327, 9.77], [1.536, 2.676, 9.77], [3.072, 1.778, 10.373], [-1.54, 4.447, 10.374], [0.002, 1.777, 10.387], [1.538, 4.443, 10.466], [-1.496, 4.428, 13.024], [3.1, 1.741, 13.024], [1.543, 4.433, 13.022], [0.003, 1.766, 13.044], [1.506, 0.901, 15.362], [-0.015, 3.544, 15.382], [4.608, 0.894, 15.381], [2.996, 3.595, 15.49], [6.121, 0.045, 17.751], [1.476, 2.656, 17.751], [4.577, 2.677, 17.725], [3.042, 0.014, 17.719], [3.032, 1.788, 20.067], [-1.58, 4.458, 20.066], [1.496, 4.455, 20.068], [-0.052, 1.799, 20.087]]}, "structure_relaxed_in_r2scan": {"lattice_angstrom": [[6.153, 0.0, 0.0], [-3.077, 5.329, 0.0], [-1.557, -0.878, 37.263]], "species": ["In", "Ag", "Ag", "Ag", "Ag", "Ag", "Ag", "In", "C", "C", "C", "C", "Si", "Si", "Si", "Si", "C", "C", "C", "C", "Si", "Si", "Si", "Si", "C", "C", "C", "C", "Si", "Si", "Si", "Si", "C", "C", "C", "C", "Si", "Si", "Si", "Si", "C", "C", "C", "C", "Si", "Si", "Si", "Si", "C", "C", "C", "C", "Si", "Si", "Si", "Si", "C", "C", "C", "C", "Si", "Si", "Si", "Si", "C", "C", "C", "C", "Si", "Si", "Si", "Si", "C", "C", "C", "C", "Si", "Si", "Si", "Si", "In", "In", "Ag", "In", "Ag", "Ag", "Ag", "In", "Ag", "Ag", "Ag", "In", "Ag", "Ag", "Ag", "In"], "cartesian_positions_angstrom": [[-1.545, 4.438, -14.84], [3.076, 1.77, -14.838], [1.532, 4.469, -14.834], [-0.034, 1.757, -14.833], [3.056, 3.541, -12.552], [1.533, 0.902, -12.552], [0.014, 3.538, -12.552], [4.604, 0.887, -12.471], [3.074, 3.55, -10.335], [0.0, 3.55, -10.332], [1.537, 0.888, -10.335], [4.614, 0.886, -10.298], [-1.539, 4.439, -9.808], [1.538, 4.424, -9.78], [0.012, 1.781, -9.78], [3.063, 1.782, -9.779], [1.538, 4.438, -7.864], [-1.538, 4.439, -7.872], [0.0, 1.776, -7.864], [3.075, 1.776, -7.864], [-1.538, 2.664, -7.25], [0.002, -0.003, -7.25], [3.075, -0.002, -7.25], [1.538, 2.663, -7.244], [0.001, -0.001, -5.345], [4.615, 2.664, -5.344], [3.076, -0.001, -5.344], [1.538, 2.664, -5.343], [1.538, 4.441, -4.726], [3.076, 1.776, -4.726], [-1.539, 4.44, -4.725], [-0.001, 1.776, -4.726], [1.538, 4.441, -2.831], [3.077, 1.776, -2.831], [-1.538, 4.441, -2.831], [0.0, 1.776, -2.831], [0.0, 3.553, -2.204], [1.538, 0.888, -2.204], [3.077, 3.553, -2.204], [4.615, 0.888, -2.204], [0.0, 3.553, -0.317], [1.538, 0.888, -0.317], [3.077, 3.553, -0.317], [4.615, 0.888, -0.317], [0.0, 0.0, 0.314], [4.615, 2.664, 0.314], [3.077, 0.0, 0.314], [1.538, 2.664, 0.314], [0.0, 0.0, 2.206], [4.615, 2.664, 2.206], [3.077, 0.0, 2.206], [1.538, 2.664, 2.206], [0.0, 3.553, 2.831], [1.538, 0.888, 2.831], [3.077, 3.553, 2.831], [4.615, 0.888, 2.831], [-0.0, 3.552, 4.728], [1.539, 0.888, 4.728], [3.077, 3.552, 4.727], [4.615, 0.889, 4.728], [1.539, 4.441, 5.342], [3.076, 1.777, 5.345], [-1.539, 4.441, 5.345], [0.001, 1.776, 5.345], [1.538, 4.441, 7.24], [0.001, 1.776, 7.245], [-1.538, 4.442, 7.246], [3.076, 1.776, 7.246], [-1.537, 2.664, 7.859], [0.004, 5.327, 7.867], [3.072, 5.327, 7.868], [1.538, 2.67, 7.868], [-1.537, 2.664, 9.772], [0.006, 5.326, 9.778], [3.068, 5.326, 9.779], [1.537, 2.674, 9.78], [3.071, 1.776, 10.366], [-1.54, 4.446, 10.366], [0.005, 1.773, 10.38], [1.536, 4.442, 10.468], [-1.516, 4.435, 13.001], [3.09, 1.759, 13.001], [1.562, 4.426, 13.033], [-0.003, 1.775, 13.016], [1.509, 0.901, 15.362], [-0.04, 3.542, 15.389], [4.6, 0.922, 15.389], [2.992, 3.598, 15.487], [6.127, 0.049, 17.758], [1.477, 2.654, 17.757], [4.566, 2.687, 17.728], [3.059, 0.005, 17.711], [3.036, 1.78, 20.068], [-1.568, 4.464, 20.067], [1.502, 4.454, 20.068], [-0.067, 1.808, 20.116]]}}], "notes_on_the_results": {"notes": ["the search could add or remove atoms at the chemical potentials given, as if from a reservoir, and the interface energy includes what that gained; had the two crystals been their only source, with pure elements left over, the same cells would give 1.84 J/m², or less if those elements reacted in turn"]}, "run_times": ["structure search with the learned potential PET-MAD (96 atoms): 525 s on 16 vCPUs (AMD EPYC).", "r²SCAN relaxation in our DFT code (96 atoms): 110 s on 16 vCPUs (AMD EPYC).", "r²SCAN single point in our DFT code (96 atoms): 262 s on 16 vCPUs (Intel Xeon)."]}